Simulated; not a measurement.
{"formula": "BaB2Se6", "space_group": "Cmce", "property": "point defect", "of": {"defect": "I on Se's site", "site": ["Se", "8f", 0, 0.0993, 0.3634]}, "method": {"name": "r²SCAN supercell at one k-point, searched from several starting structures in PBEsol, corrected for its size, and set against HSE06's band edges", "program": "VASP 6.6.1, with our DFT code for the band edges and the permittivity, and pydefect 0.10.1 for the correction"}, "notes": ["Only the nearest neighbours are listed, so longer bonds may be left out.", "The remaining notes are on the crystal's structure and ground state.", "The gap in r²SCAN is typically 20 to 30% too narrow, by our tests."], "caution": "Some of these results are doubtful; see the notes after them.", "values": {"stable_charges": null, "transition_levels": null, "formation_energy_with_fermi_level_at_valence_band_top_eV": null, "formation_energy_with_fermi_level_in_mid_gap_eV": null}, "structure": {"cell": {"a": 11.398, "b": 7.715, "c": 10.515}, "sites": [["Ba", "4a", 0, 0, 0], ["B", "8d", 0.3867, 0, 0], ["Se", "8f", 0, 0.0993, 0.3634], ["Se", "16g", 0.208, 0.1853, 0.5921]], "relaxed_in": "r²SCAN", "starting_structure": "a measured one from the Crystallography Open Database"}, "ground_state": {"method": "r²SCAN", "program": "our DFT code", "energy_above_hull_meV_per_atom": 4, "magnetic_order": "none"}, "notes_on_the_results": {"notes": ["Charges from +1 to −3 were calculated, in a supercell of 54 atoms whose images lie 10.5 Å apart. There, at one mean-value k-point, away from Γ, VASP relaxed 18 defect structures with PBEsol, and then, with r²SCAN, the best at each charge that the defect held. A relaxation stops, often at its first step in the second functional, once it is predicted to gain under 4 meV more in the first or 8 meV in the second, and that gain is counted. One that runs out of steps may have up to 50 meV left. The size correction (after Kumagai and Oba) uses a static permittivity taken as 10.9 to 18.0 by axis. In our DFT code's perturbation theory with r²SCAN a polar vibration is too near zero in frequency to fix the permittivity, and that vibration is taken as real and very soft. Of two sites it is on the one that is lowest at a charge of +1, by 0.12 eV in PBEsol. Its other charges were started only there, and on another site its levels may differ.", "The band edges are HSE06's, by our DFT code, 2.7 eV apart. Aligned by the mean electrostatic potential, HSE06's valence-band top lies 0.33 eV below r²SCAN's, and its conduction-band bottom 0.34 eV above r²SCAN's, whose gap is 2.03 eV with the supercell's settings. Unless it is said below, a deep level stays put while those edges move, so its depth changes by that edge's shift.", "The defect's levels aren't settled, since at a charge of −3 the whole cell rearranged. Started from the same rearrangement, the perfect supercell gains nothing that matters in PBEsol, so the rearrangement is the defect's own, and reaches too far for this cell.", "The study goes on without counting those runs of the defect, so none of the numbers below is settled. That leaves no calculated state at a charge of −3, though one there may be stable. It may lie far lower, so any formation energy below may be far too high, and any charge beyond those that were calculated is a guess. As the Fermi level rises through the gap, the defect's charge goes from +1 to −1, then −2. (+1/−1) lies 1.20 eV above the valence-band top and 1.51 eV below the conduction-band bottom. It takes more than one electron at once (negative U), and there the charge 0 lies 0.22 eV higher with its hole self-trapped (and its self-interaction taken out). (−1/−2) lies 2.11 eV above the valence-band top and 0.60 eV below the conduction-band bottom. A missing state could only deepen the donor level.", "At a charge of +1, it has 2 B at 2.46 Å, where Se had 2 B at 2.08 Å, and lies 0.3 Å off the site. At a charge of −1, it has 2 B at 3.17 Å, 2 Ba at 3.22 to 3.55 Å and 6 Se at 3.44 to 3.81 Å, where Se had 2 B at 2.08 Å, 4 Se at 3.27 to 3.75 Å and 1 Ba at 3.41 Å, and lies 1.0 Å off the site. At a charge of −2, with one unpaired electron and 75% of the atoms' spin on two Se, it has 2 Ba at 3.26 to 3.65 Å, 2 B at 3.26 Å and 6 Se at 3.32 to 3.93 Å, where Se had 2 B at 2.08 Å, 4 Se at 3.27 to 3.75 Å and 1 Ba at 3.41 Å, and lies 1.1 Å off the site, and one Se atom has moved 0.9 Å away from the defect's site.", "Formation energy, not settled: 2.10 eV with the Fermi level in mid-gap (1.04 eV at the valence-band top and 0.14 eV at the conduction-band bottom), under the conditions of growth that favour the defect most, with chemical potentials, counted from the elements at 0 K, of −1.06 eV for I and −0.11 eV for Se, in equilibrium with I₂ gas at 1000 K and 1 bar, solid Ba₂B₄Se₁₃ from the Materials Project and solid BaB₂Se₄ (structure by analogy). These energies put the crystal 4 meV per atom above its competing phases of other formulas, which is within the functional's error, so it is taken as level with them, which narrows the chemical potentials' range or fixes them.", "At a charge of 0 the defect can capture an electron from the conduction-band bottom, which frees 1.72 eV. Its luminescence isn't settled, since its levels aren't, so these numbers are only for information. The atoms then move, by 6.7 amu^½ Å in mass-weighted distance, and give 0.54 eV to phonons, so the emission peaks at 1.19 eV. Of that relaxation, 0.16 eV is the correction for the cell's size, mostly for the ions' polarisation beyond it. The motion and its forces are only those within the cell. By the forces that set off that motion, the phonons' mean energy is 57 meV, and so the Huang–Rhys factor is 9.4. That makes the band 0.41 eV wide at half its height in the cold, and 0.46 eV at 300 K. The two states' parabolas cross 0.66 eV up, which is the classical barrier to capture without light. Any error in HSE06's gap passes into these energies. This capture is at the level (0/−1), 0.99 eV above the valence-band top and 1.72 eV below the conduction-band bottom. That isn't among the levels above, since the state at a charge of 0 misses being stable by 0.22 eV where it comes nearest. In that state the hole traps itself. 27% of its orbital is on one I, with 34% in all on two B and 12% on one Se, up to 4.7 Å away. The I's 2 bonds to Ba, of 3.22 to 3.55 Å, lengthen by between 0.05 and 0.15 Å. The I moves 0.21 Å relative to those neighbours.", "At a charge of −3 at least one starting structure didn't settle, or rearranged the whole cell, and is left out.", "These further numbers aren't settled. A state at a charge of −3 isn't counted, since the whole cell rearranged. If it is counted, then by r²SCAN's own states, at +1, 0, −1, −2 and −3, without the trapped one, (−1/−3) lies 0.77 eV below the conduction-band bottom."], "on_the_method": {"known_error": "Twenty donors' levels were 0.15 eV from measured ones on average, but the seven deeper than 0.1 eV were 0.4 off and the worst 1.4; formation energies were 0.5 eV off for Schottky and Frenkel pairs, nearly all in halides, and a like calculation of neutral oxygen vacancies was 0.8 eV off."}}, "run_times": {"this_property": ["Our DFT code, r²SCAN single point, 2 runs (18 atoms): 11 s (24 k-points) and 25 s (96 k-points) on 4 vCPUs (AMD EPYC).", "Our DFT code, HSE06 single point with band energies (18 atoms, 24 k-points, bands at 3 k-points): 4.5 min on 16 vCPUs (AMD EPYC).", "Our DFT code, r²SCAN single point with band energies (18 atoms, 63 k-points, bands at 4 k-points): 19 s on 4 vCPUs (AMD EPYC).", "Our DFT code, r²SCAN DFPT Γ-point phonons, permittivity and Born charges with their ground state (18 atoms, 32 k-points, further k-points of its own for the field's response): 1.8 min on 16 vCPUs (AMD EPYC).", "Our DFT code, r²SCAN DFPT Γ-point phonons with their ground state (18 atoms, 144 k-points): 2.5 min on 16 vCPUs (AMD EPYC).", "pydefect, finite-size charge corrections, 46 runs: 2 to 4 s each on 4 vCPUs, summing to 1.9 min.", "Its runs, timed or not, include those on the perfect crystal, and any on an element, but not those behind its hull of competing phases."]}}